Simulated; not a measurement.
{"formula": "SnGe2Te2Se", "space_group": "Cmc2_1", "property": "relaxed structure and formation energy", "method": {"name": "r²SCAN+rVV10", "program": "dft", "known_error": "On layered crystals in our tests, it missed measured formation enthalpies by 0.08 eV per atom and volumes by 1.9% on average. Its competing phases and elements may have used any of our builds. Put on one zero, their energies agreed within 0.13 meV per atom in nine of ten, but about one magnetic run in fifty ended in another state."}, "notes": ["A learned potential took the relaxation's first steps, and DFT finished it. No distortion of lower symmetry was looked for, except any that an order of spins or orbitals brings, so the crystal may be unstable against one.", "The values with spin–orbit coupling rest on a further run, with no atom moved. All the others leave it out.", "The hull is built from a list of measured and predicted phases of these elements, in the same method. Most of those were relaxed by a learned potential and then loosely by DFT, which in a few left the potential's cell as it was.", "Our list of phases has no other structure of this formula, so none was compared."], "caution": "Some of these results are doubtful; see the notes after them.", "structure": {"cell": {"a": 11.629, "b": 11.333, "c": 6.115}, "sites": [["Sn", "4a", 0, 0.1656, 0], ["Ge", "8b", 0.1623, 0.3202, 0.4842], ["Te", "8b", 0.1735, 0.3507, 0.9551], ["Se", "4a", 0, 0.1726, 0.466]], "relaxed_in": "r²SCAN+rVV10", "before_relaxation": {"source": "a calculated one from the Alexandria database", "space_group": "Cmc2_1", "cell": {"a": 11.924, "b": 11.518, "c": 6.214}, "sites": [["Sn", "4a", 0, 0.1688, 0], ["Ge", "8b", 0.1621, 0.3203, 0.4857], ["Te", "8b", 0.1744, 0.3491, 0.9524], ["Se", "4a", 0, 0.1742, 0.4646]]}}, "values": {"formation_energy_eV_per_atom": -0.058, "energy_above_hull_meV_per_atom": 147, "cohesive_energy_eV_per_atom": 3.27, "band_gap_eV": 0.45, "gap_is_direct": false, "least_direct_gap_eV": 0.65, "density_g_per_cm3": 4.93, "volume_Å3_per_atom": 33.58, "magnetic_order": "none", "formation_energy_with_spin_orbit_eV_per_atom": -0.051, "band_gap_with_spin_orbit_eV": 0.42, "least_direct_gap_with_spin_orbit_eV": 0.61, "dimensions_of_bonding": 2, "is_polar": true, "nearest_neighbours_Å": {"Ge–Se": 2.52, "Ge–Te": 2.73, "Sn–Se": 2.85}, "neighbours": {"Sn": "2 Se at 2.85 and 3.27 Å and 2 Te at 2.92 Å [SnSe₂Te₂, with angles of 84, 87, 94 and 177°; 1 more Se at 3.84 Å]", "Ge": "1 Se at 2.52 Å and 3 Te (1 at 2.73, 1 at 2.90 and 1 at 3.26 Å) [GeSeTe₃, with angles of 89 to 166°; 1 more Te at 3.74 Å]", "Te": "3 Ge (1 at 2.73, 1 at 2.90 and 1 at 3.26 Å) and 1 Sn at 2.92 Å", "Se": "2 Ge at 2.52 Å (97° apart) and 2 Sn at 2.85 and 3.27 Å"}, "shortest_distances_of_other_pairs_Å": {"Ge–Ge": 3.77, "Sn–Ge": 3.92}, "lowest_mixture_of_other_formulas": [{"formula": "GeTe", "space_group": "R-3m", "share_of_atoms": 0.667, "formation_energy_eV_per_atom": -0.069, "structure_is_from": "Alexandria"}, {"formula": "SnSe", "space_group": "Pnma", "share_of_atoms": 0.333, "formation_energy_eV_per_atom": -0.478, "structure_is_from": "the Materials Project"}], "energy_above_that_mixture_meV_per_atom": 147}, "notes_on_the_results": {"notes": ["With a gap as narrow as this crystal's, r²SCAN+rVV10 can put the wrong valley lowest, as it does in Ge.", "In a separate calculation of its elastic constants at 0 K, a strain lowered the structure's energy, so it came out mechanically unstable. These values are for it undistorted.", "Through its 2 Te and 2 Se, Sn shares edges with 4 Ge, and corners with 2 Sn (Sn–Se–Sn 177°) and 2 Ge. Through its 3 Te and 1 Se, Ge shares edges with 2 Sn and 2 Ge, and corners with 1 Sn and 3 Ge (Ge–Se/Te–Ge 97 to 166°).", "The strongest bonds, judged by their lengths, form layers, and the shortest contact between those is Ge–Te at 3.74 Å.", "The formation energy is relative to grey Sn, diamond Ge, trigonal Te and trigonal Se.", "No moments survive from a start with parallel spins.", "The band gap is indirect, from a point near k = (0.58, 0, 0) to a point near k = (0.93, 0, 0.01). At their nearest, the two edges' k-points lie 0.19 Å⁻¹ apart. The least direct gap lies at a point near k = (0.8, 0, 0). Here k is in the reciprocal axes of the conventional cell.", "In r²SCAN+rVV10, a gap as narrow as this crystal's is often half the real one, or less."]}, "run_times": {"relaxation_and_ground_state": ["The learned potential PET-MAD, first guess at the structure, which DFT may not use (12 atoms): 11 s on 4 vCPUs (AMD EPYC).", "r²SCAN+rVV10 single point, 2 runs (12 atoms): 20 s (24 k-points, spin-polarised) and 20 s (36 k-points) on 4 vCPUs (AMD EPYC).", "r²SCAN+rVV10 relaxation, 2 runs (12 atoms): 13 s (96 k-points, 2 steps) and 22 s (48 k-points, 11 steps) on 16 vCPUs (AMD EPYC).", "r²SCAN+rVV10 single point with band energies, 3 runs (12 atoms, 54 k-points): from 15 s (bands at 55 k-points) to 23 s (bands at 86 k-points) on 16 vCPUs (AMD EPYC), summing to 55 s.", "r²SCAN+rVV10+SOC single point with band energies (12 atoms, 36 k-points, bands at 15 k-points): 28 s on 16 vCPUs (AMD EPYC).", "Together these used 35 vCPU-minutes."]}}